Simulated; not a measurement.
{"formula": "C6H9Cl3O3", "space_group": "P2_1", "property": "effective masses", "method": {"name": "r²SCAN+rVV10 without spin–orbit coupling or phonons, as the bare bands' conductivity masses, averaged over each edge's carriers at 300 K", "program": "The DFT code and BoltzTraP2 26.3.1"}, "notes": ["A carrier's mass is the harmonic mean over directions.", "The distance to the next band is the least at one k-point, among the states within 0.1 eV of the edge.", "A density-of-states mass gives the effective density of states at 300 K, and can lie under the conductivity mass where a band isn't parabolic.", "Values are capped at 50 mₑ. A heavier mass is only rough, and the interpolation's noise can make it far too light.", "Coordinates of k are in the reciprocal axes of the conventional cell.", "The remaining notes are on the crystal's structure and ground state.", "In a crystal of molecules, the gap in r²SCAN+rVV10 was typically 35 to 45% narrower than by G₀W₀ in our tests."], "caution": "Some of these results are doubtful; see the notes after them.", "values": {"electron_mass_mₑ": 6.0, "electron_masses_by_direction_mₑ": {"along b": 2.6, "along a": 9.0, "normal to the ab plane": "over 50"}, "electron_density_of_states_mass_mₑ": 9.7, "effective_density_of_conduction_states_at_300_K_per_cm3": 7.5e+20, "conduction_bottom_at": "near k = (0, 0.44, 0.5)", "distance_to_the_next_conduction_band_eV": 0.0, "hole_mass_mₑ": 22, "hole_masses_by_direction_mₑ": {"along b": 9.9, "at 11° from a": 39, "at 11° from the normal to the ab plane": "over 50"}, "hole_density_of_states_mass_mₑ": 15, "effective_density_of_valence_states_at_300_K_per_cm3": 1.5e+21, "valence_top_at": "near k = (0.49, 0.31, 0.01)", "distance_to_the_next_valence_band_eV": 0.0}, "structure": {"cell": {"a": 8.525, "b": 5.595, "c": 10.719, "beta": 110.2}, "sites": [["C", "2a", 0.056, 0, 0.3875], ["C", "2a", 0.0867, 0.5473, 0.8615], ["C", "2a", 0.1051, 0.488, 0.73], ["C", "2a", 0.3164, 0.6048, 0.6437], ["C", "2a", 0.4386, 0.8012, 0.6356], ["C", "2a", 0.4333, 0.361, 0.2237], ["H", "2a", 0.0091, 0.4124, 0.8856], ["H", "2a", 0.0344, 0.9632, 0.4803], ["H", "2a", 0.0267, 0.7209, 0.8575], ["H", "2a", 0.1145, 0.1751, 0.3941], ["H", "2a", 0.1438, 0.8673, 0.3755], ["H", "2a", 0.1663, 0.3154, 0.734], ["H", "2a", 0.2083, 0.5494, 0.9406], ["H", "2a", 0.3697, 0.9673, 0.599], ["H", "2a", 0.4439, 0.3444, 0.4907], ["O", "2a", 0.2207, 0.67, 0.7113], ["O", "2a", 0.311, 0.412, 0.5908], ["O", "2a", 0.4807, 0.2137, 0.4466], ["Cl", "2a", 0.2701, 0.5399, 0.2442], ["Cl", "2a", 0.3438, 0.0929, 0.1401], ["Cl", "2a", 0.4721, 0.0222, 0.8742]], "relaxed_in": "r²SCAN+rVV10", "starting_structure": "a measured one from the Crystallography Open Database"}, "ground_state": {"method": "r²SCAN+rVV10", "program": "dft", "energy_above_hull_meV_per_atom": 253, "magnetic_order": "none"}, "notes_on_the_results": {"notes": ["Electrons, whose edge lies at a point near k = (0, 0.44, 0.5): 2.61 mₑ along b, 9.00 along a and 170 normal to the ab plane, with a harmonic mean of 5.99. Their density-of-states mass, with all bands and valleys, is 9.66 mₑ. At the edge's own wavevector, the next band lies 0.02 eV higher. Among the states within 0.1 eV of the edge, that vertical distance falls to zero.", "Holes, whose edge lies at a point near k = (0.49, 0.31, 0.01): 9.92 mₑ along b, 38.7 at 11° from a and 88 at 11° from the normal to the ab plane, with a harmonic mean of 21.7. Their density-of-states mass, with all bands and valleys, is 15.0 mₑ. At the edge's own wavevector, the next band lies 0.11 eV lower. Among the states within 0.1 eV of the edge, that vertical distance falls to zero.", "A check of the slopes at some points suggests that the interpolation makes the holes about 9% too heavy."], "on_the_method": {"known_error": "We have no test on crystals of molecules or on bands as narrow as its electrons' and holes', whose masses depend strongly on the functional, and whose real carriers often hop as small polarons."}}, "run_times": {"this_property": ["r²SCAN+rVV10 single point with band energies, 6 runs (42 atoms, 24 k-points): from 8 s (bands at 2 k-points) to 55 s (bands at 320 k-points) on 16 vCPUs, summing to 3.2 min.", "BoltzTraP2, band interpolation and Boltzmann transport (42 atoms, 8 bands, 351 irreducible k-points): 4 s on 4 vCPUs (AMD EPYC).", "Together these used 51 vCPU-minutes."]}}